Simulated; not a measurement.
{"formula": "Ti1.5V1.5B4", "space_group": "Immm", "property": "random alloy", "of": {"alloy": "(Ti1-xVx)3B4", "x": 0.5}, "method": {"name": "r²SCAN on a special quasirandom cell of 56 atoms, at 0 K and without the entropy of mixing", "program": "The DFT code, and icet 4.0 for the arrangement", "known_error": "We have no test on such alloys, and in our tests on eight alloys of two metals, the mixing energy missed the measured or fitted one by 17 meV per atom on average, and by 48 in Cu–Au."}, "notes": ["Neither end member was found to have moments, and the cell was calculated without spin.", "Ti is spread evenly over 2 kinds of site, though real atoms may prefer one.", "The formation energy is relative to ω-Ti (lower in r²SCAN than its usual form), bcc V and α-rhombohedral B."], "structure": {"cell": {"a": 2.998, "b": 3.137, "c": 13.415}, "sites": [[{"Ti": 0.5, "V": 0.5}, "2a", 0, 0, 0], [{"Ti": 0.5, "V": 0.5}, "4j", 0.5, 0, 0.1864], ["B", "4i", 0, 0, 0.435], ["B", "4j", 0.5, 0, 0.3659]], "relaxed_in": "r²SCAN", "starting_structure": "one between the relaxed Ti3B4 and V3B4, both begun in the structure of Ti3B4, which is a calculated one from the Materials Project"}, "values": {"mixing_energy_meV_per_atom": -8.2, "interaction_parameter_eV_per_shared_site": -0.076, "formation_energy_eV_per_atom": -0.942, "density_g_per_cm3": 5.04, "volume_Å3_per_atom": 9.01, "volume_above_vegards_law_percent": -0.4}, "ground_state": {"method": "r²SCAN", "program": "dft", "energy_above_hull_meV_per_atom": 59}, "notes_on_the_results": {"notes": ["Among measured and predicted phases the hull is of TiB2 (P6/mmm) and V3B2 (P4/mbm), and lies 67 meV per atom below the end members in this structure, from which the mixing energy is taken.", "The mixing energy takes the end members on the cell's own k-points, and would be −8.1 meV per atom with them on their usual meshes. In our tests on small cells of metals, the k-points left errors of up to 4 meV per atom in the mixing energy.", "The structure is the supercell's average, in Ti3B4's symmetry, and the atoms lie up to 0.05 Å from its sites. A learned potential took the relaxation's first steps, and DFT finished it."]}, "run_times": {"this_property": ["r²SCAN single point, 9 runs: from 5 s (7 atoms, 144 k-points, spin-polarised) to 24 s (7 atoms, 512 k-points, spin-polarised, light settings) on 4 vCPUs, summing to 92 s.", "r²SCAN single point, 3 runs (14 atoms, spin-polarised, light settings): from 9 s (288 k-points) to 10 s (256 k-points) on 16 vCPUs (AMD EPYC), summing to 28 s.", "r²SCAN relaxation, 2 runs (7 atoms): 7 s (576 k-points, 6 steps) and 8 s (1,280 k-points, 4 steps) on 16 vCPUs (AMD EPYC).", "r²SCAN single point with band energies (7 atoms, 675 k-points, bands at 535 k-points): 7 s on 16 vCPUs (AMD EPYC).", "The learned potential PET-OMat, first guess at the structure, which DFT may not use (7 atoms): 11 s on 4 vCPUs (AMD EPYC).", "r²SCAN single point, 11 runs: from 7 s (7 atoms, 576 k-points, light settings) to 39 s (7 atoms, 1,440 k-points) on 4 vCPUs (Intel Xeon), summing to 3.3 min.", "r²SCAN single point, 3 runs: from 3 s (14 atoms, 288 k-points, spin-polarised, light settings) to 74 s (56 atoms, 180 k-points) on 16 vCPUs, summing to 88 s.", "r²SCAN relaxation, 3 runs: from 4 s (7 atoms, 1,600 k-points, 4 steps) to 55 s (56 atoms, 90 k-points, 5 steps) on 16 vCPUs, summing to 70 s.", "r²SCAN single point with band energies (7 atoms, 800 k-points, bands at 571 k-points): 4 s on 16 vCPUs (AMD EPYC).", "The learned potential PET-MAD, relaxations of the shaken end members, with the choice of their supercell (56 atoms): 20 s on 4 vCPUs (AMD EPYC).", "icet and the learned potential PET-MAD, search for a special quasirandom structure, and its relaxation to start DFT from (56 atoms): 38 s on 4 vCPUs (AMD EPYC).", "Together these used 80 vCPU-minutes.", "Its runs, timed or not, include those on its pure end members."]}}